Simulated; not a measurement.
{"formula": "ZrAt2Br", "space_group": "Cmcm", "property": "electric field gradients and quadrupole couplings", "method": {"name": "r²SCAN+rVV10", "program": "dft", "known_error": "In our tests on 74 crystals, 83 quadrupole couplings of various elements lay typically 10% from the measured ones, and within 25% four times in five, though small ones can be far off."}, "notes": ["The gradients are for atoms at rest. Vzz is the tensor's principal value of largest size. A coupling is the size of eQVzz/h, for the isotope's tabulated quadrupole moment Q (Stone, IAEA, INDC(NDS)-0833, 2021).", "Spin–orbit coupling is left out, which can move the gradients at and beside At. In our tests it moved some heavy elements' by next to nothing, and Bi's in Bi₂Se₃ by over half.", "We haven't compared a gradient at At with measurement, so the known error doesn't cover it.", "The remaining notes are on the crystal's structure and ground state.", "Nearly all the compounds of At from which the hull is built are copies of like elements' compounds, so a missing competing phase is likelier than usual.", "Spin–orbit coupling, left out unless a result names it, is strong in At. In our r²SCAN tests it raised four astatides' formation energies by 0.2 eV per At atom, lowered KAtF₄'s by as much, and narrowed the astatides' gaps by up to 0.9 eV."], "caution": "Some of these results are doubtful; see the notes after them.", "structure": {"cell": {"a": 13.436, "b": 6.953, "c": 6.455}, "sites": [["Zr", "4a", 0, 0, 0], ["At", "8g", 0.1608, 0.1917, 0.25], ["Br", "4c", 0, 0.6894, 0.25]], "relaxed_in": "r²SCAN+rVV10", "starting_structure": "a guess, made by putting other elements into another crystal's structure, with its cell estimated from like compounds, by learned potentials and a fit to DFT's volumes"}, "values": {"sites": {"Zr": {"Vzz_1e21_V_per_m2": -10.7, "asymmetry": 0.3, "isotope": "91Zr", "quadrupole_coupling_size_MHz": 45.7, "highest_NQR_line_MHz": 13.5}, "At": {"Vzz_1e21_V_per_m2": 43.6, "asymmetry": 0.88}, "Br": {"Vzz_1e21_V_per_m2": -9.31, "asymmetry": 0.66, "Vzz_axis": "along a", "isotope": "79Br", "quadrupole_coupling_size_MHz": 69.5, "highest_NQR_line_MHz": 37.2}}}, "ground_state": {"method": "r²SCAN+rVV10", "program": "dft", "energy_above_hull_meV_per_atom": 7, "magnetic_order": "none"}, "notes_on_the_results": {"notes": ["By Löwdin's projections, Br's p orbital along the axis of Vzz holds 1.84 electrons, and the two across it 1.74 each on average. These counts move charge from anions to cations, so they compare only between sites with like neighbours, and to about 0.03 electron. In our tests an imbalance of under 0.2 electron followed the gradient poorly.", "At Zr and At, a coarser mesh of k-points may change the gradient by up to a quarter, or by 0.04 × 10²¹ V/m² where it is small.", "Where the asymmetry is near 1, Vzz's sign and axis say little."]}, "run_times": {"this_property": ["r²SCAN+rVV10 single point with electric field gradients, 2 runs (8 atoms): 21 s (640 k-points) and 55 s (1,296 k-points) on 16 vCPUs (Intel Xeon).", "r²SCAN+rVV10 single point (8 atoms, 336 k-points): 54 s on 16 vCPUs (Intel Xeon).", "Together these used 35 vCPU-minutes."]}}